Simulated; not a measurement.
{"formula": "TbVO2(SeO3)2", "space_group": "P2_1/m", "property": "electric field gradients and quadrupole couplings", "method": {"name": "r²SCAN", "program": "our DFT code", "known_error": "In our tests on 74 crystals, 83 quadrupole couplings of various elements lay typically 10% from the measured ones, and within 25% four times in five, though small ones can be far off."}, "notes": ["The gradients are for atoms at rest. Vzz is the tensor's principal value of largest size. A coupling is the size of eQVzz/h, for the isotope's tabulated quadrupole moment Q (Stone, IAEA, INDC(NDS)-0833, 2021). A site's number counts its element's sites in the structure's order.", "Any hyperfine field from the 4f moments of Tb is left out.", "The remaining notes are on the crystal's structure and ground state.", "Tb is calculated as trivalent, with its 4f electrons held in the core, so their moment and levels are left out. Its PAW file is pslibrary's, regenerated with an added f projector that was set by agreement with VASP.", "Tb's filled 4f level can really lie above the anions' bands, and narrow the gap greatly.", "The gap in r²SCAN is typically 20 to 30% too narrow, by our tests."], "structure": {"cell": {"a": 6.686, "b": 6.943, "c": 13.512, "beta": 90.96}, "sites": [["Tb", "2e", 0.0775, 0.25, 0.0658], ["Tb", "2e", 0.6314, 0.25, 0.8638], ["V", "4f", 0.3784, 0.0092, 0.6187], ["Se", "2e", 0.0378, 0.25, 0.3464], ["Se", "2e", 0.1129, 0.25, 0.84], ["Se", "2e", 0.5481, 0.25, 0.1339], ["Se", "2e", 0.7982, 0.25, 0.594], ["O", "2e", 0.3067, 0.25, 0.5773], ["O", "2e", 0.3118, 0.25, 0.9189], ["O", "2e", 0.5758, 0.25, 0.3843], ["O", "2e", 0.7114, 0.25, 0.0378], ["O", "2e", 0.7962, 0.25, 0.7177], ["O", "2e", 0.9827, 0.25, 0.2257], ["O", "4f", 0.0231, 0.577, 0.0984], ["O", "4f", 0.0962, 0.5541, 0.6116], ["O", "4f", 0.3573, 0.5552, 0.4336], ["O", "4f", 0.3787, 0.0739, 0.1031], ["O", "4f", 0.4214, 0.059, 0.7341]], "relaxed_in": "r²SCAN", "starting_structure": "a measured one from the Crystallography Open Database"}, "values": {"sites": {"Tb1": {"Vzz_1e21_V_per_m2": null}, "Tb2": {"Vzz_1e21_V_per_m2": null}, "V": {"Vzz_1e21_V_per_m2": -7.63, "asymmetry": 0.27, "Vzz_axis": "at 81° to its shortest bond (to O)", "isotope": "51V", "quadrupole_coupling_size_MHz": 9.6, "highest_NQR_line_MHz": 2.04}, "Se1": {"Vzz_1e21_V_per_m2": -36.7, "asymmetry": 0.22}, "Se2": {"Vzz_1e21_V_per_m2": -36.0, "asymmetry": 0.06}, "Se3": {"Vzz_1e21_V_per_m2": -36.2, "asymmetry": 0.06}, "Se4": {"Vzz_1e21_V_per_m2": -37.8, "asymmetry": 0.15}, "O1": {"Vzz_1e21_V_per_m2": -5.13, "asymmetry": 0.26, "isotope": "17O", "quadrupole_coupling_size_MHz": 3.17, "highest_NQR_line_MHz": 0.94}, "O2": {"Vzz_1e21_V_per_m2": 12.6, "asymmetry": 0.14, "isotope": "17O", "quadrupole_coupling_size_MHz": 7.78, "highest_NQR_line_MHz": 2.33}, "O3": {"Vzz_1e21_V_per_m2": -4.54, "asymmetry": 0.31, "isotope": "17O", "quadrupole_coupling_size_MHz": 2.81, "highest_NQR_line_MHz": 0.828}, "O4": {"Vzz_1e21_V_per_m2": 12.9, "asymmetry": 0.07, "isotope": "17O", "quadrupole_coupling_size_MHz": 7.97, "highest_NQR_line_MHz": 2.39}, "O5": {"Vzz_1e21_V_per_m2": 14.2, "asymmetry": 0.09, "isotope": "17O", "quadrupole_coupling_size_MHz": 8.8, "highest_NQR_line_MHz": 2.64}, "O6": {"Vzz_1e21_V_per_m2": 13.5, "asymmetry": 0.0, "isotope": "17O", "quadrupole_coupling_size_MHz": 8.36, "highest_NQR_line_MHz": 2.51}, "O7": {"Vzz_1e21_V_per_m2": 13.6, "asymmetry": 0.1, "isotope": "17O", "quadrupole_coupling_size_MHz": 8.44, "highest_NQR_line_MHz": 2.53}, "O8": {"Vzz_1e21_V_per_m2": 13.5, "asymmetry": 0.26, "isotope": "17O", "quadrupole_coupling_size_MHz": 8.37, "highest_NQR_line_MHz": 2.48}, "O9": {"Vzz_1e21_V_per_m2": 13.3, "asymmetry": 0.28, "isotope": "17O", "quadrupole_coupling_size_MHz": 8.21, "highest_NQR_line_MHz": 2.42}, "O10": {"Vzz_1e21_V_per_m2": 13.5, "asymmetry": 0.21, "isotope": "17O", "quadrupole_coupling_size_MHz": 8.34, "highest_NQR_line_MHz": 2.48}, "O11": {"Vzz_1e21_V_per_m2": -2.86, "asymmetry": 0.77, "isotope": "17O", "quadrupole_coupling_size_MHz": 1.77, "highest_NQR_line_MHz": 0.487}}}, "ground_state": {"method": "r²SCAN", "program": "our DFT code", "energy_above_hull_meV_per_atom": 0, "magnetic_order_without_4f_moments": "none"}, "notes_on_the_results": {"notes": ["In 10²¹ V/m², Vzz comes out as +4.11 (asymmetry 0.14) at Tb1 and +15.1 (asymmetry 0.27) at Tb2. That isn't given as a value, since the 4f electrons are frozen as a round shell, which leaves out their own gradient.", "By Löwdin's projections, V's d orbitals hold 3.19 electrons, and dxy + dx²−y² − (dxz + dyz)/2 − dz² is −0.01, with z along the axis of Vzz. These counts move charge from anions to cations, so they compare only between sites with like neighbours, and to about 0.03 electron. A positive imbalance makes Vzz more positive, but uneven p orbitals, which aren't counted, often outweigh it."]}, "run_times": {"this_property": ["Our DFT code, r²SCAN single point with electric field gradients (48 atoms, 64 k-points): 28 s on 16 vCPUs (AMD EPYC).", "Our DFT code, r²SCAN single point (48 atoms, 64 k-points): 52 s on 16 vCPUs (AMD EPYC).", "Together these used 21 vCPU-minutes."]}}